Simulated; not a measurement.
{"formula": "Sn2P2O7", "space_group": "P-1", "property": "relaxed structure and formation energy", "method": {"name": "r²SCAN+rVV10", "program": "dft", "known_error": "On layered crystals in our tests, it missed measured formation enthalpies by 0.08 eV per atom and volumes by 1.9% on average. Its competing phases and elements may have used any of our builds. Put on one zero, their energies agreed within 0.13 meV per atom in nine of ten, but about one magnetic run in fifty ended in another state."}, "notes": ["The values with spin–orbit coupling rest on a further run, with no atom moved. All the others leave it out.", "The hull is built from a list of measured and predicted phases of these elements, in the same method. Most of those were relaxed by a learned potential and then loosely by DFT, which in a few left the potential's cell as it was.", "A label such as Sn1 counts that element's sites, in the structure's order.", "A crystal with this formula and space group has been made, but this one began from another, predicted structure, and needn't have the same arrangement of atoms.", "The formation energy is relative to grey Sn, black P (measured enthalpies usually start from red P or else from white P, which lies higher) and O₂ molecules.", "The gap in r²SCAN+rVV10 is typically 20 to 30% too narrow, by our tests."], "values": {"formation_energy_eV_per_atom": -2.09, "energy_above_hull_meV_per_atom": 9, "cohesive_energy_eV_per_atom": 5.18, "band_gap_eV": 3.02, "gap_is_direct": true, "least_direct_gap_eV": 3.02, "density_g_per_cm3": 4.05, "volume_Å3_per_atom": 15.33, "magnetic_order": "none", "formation_energy_with_spin_orbit_eV_per_atom": -2.084, "band_gap_with_spin_orbit_eV": 3.01, "least_direct_gap_with_spin_orbit_eV": 3.01, "dimensions_of_bonding": 3, "is_polar": false, "nearest_neighbours_Å": {"P–O": 1.51, "Sn–O": 2.11}, "neighbours": {"Sn1 and Sn2": "4 O (3 at 2.11 to 2.24 and 1 at 2.58 to 2.78 Å) [SnO₄, all to one side, with angles of 71 to 159°; more O from 3.13 Å]", "P1 and P2": "4 O at 1.51 to 1.61 Å", "O1, O3, O4 and O5": "1 P at 1.51 to 1.52 Å and 1 Sn at 2.11 to 2.16 Å (P–O–Sn 120 to 149°)", "O2 and O7": "1 P at 1.52 to 1.55 Å and 2 Sn (1 at 2.16 to 2.24 and 1 at 2.58 to 2.78 Å)", "O6": "2 P at 1.61 Å (129° apart)"}, "shortest_distances_of_other_pairs_Å": {"Sn–Sn": 3.59}, "lowest_mixture_of_other_formulas": [{"formula": "SnPO4", "space_group": "P2_1/c", "share_of_atoms": 0.818, "formation_energy_eV_per_atom": -2.184, "structure_is_by_analogy": true}, {"formula": "Sn3(PO4)2", "space_group": "P2_1/c", "share_of_atoms": 0.148, "formation_energy_eV_per_atom": -2.028, "structure_is_from": "the Materials Project"}, {"formula": "SnP2", "space_group": "Pa-3", "share_of_atoms": 0.034, "formation_energy_eV_per_atom": -0.064, "structure_is_by_analogy": true}], "energy_above_that_mixture_meV_per_atom": -1}, "measured": ["Measured on Sn2P2O7 (amorphous): density 4.009 g/cm³ (288.6 K).", "Measured on Sn2P2O7 (amorphous): density 4.009 g/cm³ (289.6 K, amorphous powder)."], "structure": {"cell": {"a": 7.007, "b": 7.091, "c": 8.328, "alpha": 98.64, "beta": 106.34, "gamma": 116.31}, "sites": [["Sn", "2i", 0.0472, 0.1941, 0.3351], ["Sn", "2i", 0.3293, 0.62, 0.8733], ["P", "2i", 0.1534, 0.8403, 0.1614], ["P", "2i", 0.4639, 0.6895, 0.3153], ["O", "2i", 0.0403, 0.2945, 0.7819], ["O", "2i", 0.1199, 0.7284, 0.9772], ["O", "2i", 0.1953, 0.0742, 0.1864], ["O", "2i", 0.3035, 0.5249, 0.3796], ["O", "2i", 0.2861, 0.1822, 0.5566], ["O", "2i", 0.3907, 0.8723, 0.2953], ["O", "2i", 0.4447, 0.5843, 0.1306]], "relaxed_in": "r²SCAN+rVV10", "before_relaxation": {"source": "a calculated one from the Alexandria database", "space_group": "P-1", "cell": {"a": 7.385, "b": 7.418, "c": 8.614, "alpha": 96.79, "beta": 106.52, "gamma": 116.82}, "sites": [["Sn", "2i", 0.077, 0.1837, 0.3309], ["Sn", "2i", 0.3075, 0.599, 0.868], ["P", "2i", 0.1754, 0.8436, 0.1576], ["P", "2i", 0.4593, 0.6771, 0.3028], ["O", "2i", 0.022, 0.2889, 0.7975], ["O", "2i", 0.1506, 0.7521, 0.9787], ["O", "2i", 0.2311, 0.0743, 0.1921], ["O", "2i", 0.2989, 0.5096, 0.3589], ["O", "2i", 0.3041, 0.2035, 0.5704], ["O", "2i", 0.3908, 0.8553, 0.2885], ["O", "2i", 0.4495, 0.5896, 0.1255]]}}, "notes_on_the_results": {"notes": ["DFT reaches this structure both by itself and after a learned potential has taken the relaxation's first steps. No distortion of lower symmetry was looked for, except any that an order of spins or orbitals brings, so the crystal may be unstable against one.", "Through its 4 O, Sn1 shares corners with 1 Sn (Sn–O–Sn 91°) and 4 P. Through its 4 O, Sn2 shares an edge with 1 Sn, and corners with 1 Sn (Sn–O–Sn 91°) and 4 P. Through its 4 O, each P shares corners with 4 Sn and 1 P (P–O–P 129°).", "The strongest bonds, judged by their lengths, form a three-dimensional network, which would be layers without the Sn–O bonds of 2.58 Å or more.", "The crystal lies 9 meV per atom above another structure of this formula, a measured one (COD 4000542) in space group P-1 too but with its atoms arranged differently. That structure has a formation energy of −2.099 eV per atom and 14.8 Å³ per atom, and is listed with 44 atoms in its primitive cell. On its own mesh of k-points, that structure's gap is 3.7 eV in r²SCAN+rVV10.", "No moments survive from a start with parallel spins.", "The band gap is direct, at the zone-boundary point k = (0, 0.5, −0.5). Here k is in the reciprocal axes of the conventional cell."]}, "run_times": {"relaxation_and_ground_state": ["The learned potential PET-MAD, first guess at the structure, which DFT may not use (22 atoms): 18 s on 4 vCPUs (AMD EPYC).", "r²SCAN+rVV10 single point, 3 runs (22 atoms): from 7 s (3×3×3 k-mesh) to 11 s (36 k-points, spin-polarised) on 16 vCPUs (AMD EPYC), summing to 27 s.", "r²SCAN+rVV10 relaxation, 4 runs (22 atoms): from 10 s (3×3×3 k-mesh, 6 steps) to 18 s (36 k-points, 10 steps) on 16 vCPUs (AMD EPYC), summing to 60 s.", "r²SCAN+rVV10 single point with band energies, 3 runs (22 atoms, 36 k-points): from 10 s (bands at 24 k-points) to 14 s (bands at 125 k-points) on 16 vCPUs (AMD EPYC), summing to 36 s.", "r²SCAN+rVV10+SOC single point with band energies (22 atoms, 3×3×3 k-mesh, bands at 14 k-points): 17 s on 16 vCPUs (AMD EPYC).", "Together these used 39 vCPU-minutes."]}}